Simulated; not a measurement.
{"formula": "Ti2GaN", "space_group": "P6_3/mmc", "property": "phonon spectrum", "method": {"name": "harmonic phonons by finite displacements in r²SCAN", "program": "The DFT code for the forces and phonopy 4.13 for the interpolation, with our own scripts for the force constants and sums", "known_error": "In our tests on crystals that r²SCAN makes metals without moments, the entropy at 298 K was typically 2% from the measured one and at worst 13% too low (13 crystals), the highest optical frequency at Γ, without any longitudinal shift, typically 4% and at worst 14% (14), and the zone's boundary wasn't tested."}, "notes": ["The force constants are from frozen waves at 8 distinct wavevectors, on a superlattice that is at least 10 Å across.", "The electrons are smeared by 0.15 eV, which weakens any anomaly that comes from the Fermi surface.", "The sums over the modes are given whether or not the crystal survives to each temperature, and leave out anharmonicity, thermal expansion and the electrons' part.", "The k-points can move a metal's low modes far: in our tests a denser mesh raised one by half in one metal, and made a large imaginary one real in another.", "An instability that the Fermi surface causes between the calculated wavevectors could be missed, as could a weak one to a uniform strain.", "The Debye temperature is that of a Debye spectrum with the same mean frequency, and can lie far from the usual one, which rests on the sound waves.", "The dispersion's lines are in the reciprocal axes of the conventional cell, and run from Γ up to the wave that doubles the primitive cell. A point with * is interpolated, which is least sure for the lowest branches, and can make a real mode imaginary."], "values": {"has_imaginary_modes": false, "highest_frequency_cm-1": 615, "optical_frequencies_at_gamma_cm-1": [96, 96, 106, 106, 130, 130, 165, 177, 218, 218, 223, 223, 264, 365, 368, 541, 542, 599, 599, 600, 600], "frequencies_at_zone_boundary_cm-1": {"A": [57, 57, 57, 57, 90, 90, 124, 124, 124, 124, 221, 221, 221, 221, 237, 237, 371, 371, 541, 541, 599, 599, 599, 599], "M": [89, 94, 130, 131, 187, 198, 254, 255, 263, 269, 272, 281, 283, 295, 325, 326, 361, 372, 529, 529, 606, 607, 610, 611], "L": [91, 91, 131, 131, 193, 193, 254, 254, 266, 266, 276, 276, 291, 291, 324, 324, 367, 367, 529, 529, 606, 606, 611, 611]}, "dispersion_cm-1": {"(ζ, 0, 0)": {"ζ = 0": [0, 0, 0, 96, 96, 106, 106, 130, 130, 165, 177, 218, 218, 223, 223, 264, 365, 368, 541, 542, 599, 599, 600, 600], "ζ = 1/8*": [68, 74, 92, 97, 99, 133, 138, 143, 168, 177, 203, 223, 229, 232, 238, 273, 361, 362, 541, 542, 595, 595, 600, 601], "ζ = 1/4*": [95, 101, 101, 127, 144, 168, 186, 188, 211, 229, 246, 249, 253, 264, 277, 298, 349, 356, 538, 540, 593, 593, 602, 603], "ζ = 3/8*": [94, 97, 119, 134, 181, 189, 233, 233, 250, 254, 263, 267, 279, 295, 315, 322, 352, 361, 533, 534, 603, 604, 605, 606], "ζ = 1/2": [89, 94, 130, 131, 187, 198, 254, 255, 263, 269, 272, 281, 283, 295, 325, 326, 361, 372, 529, 529, 606, 607, 610, 611]}, "(ζ, ζ, 0)": {"ζ = 0": [0, 0, 0, 96, 96, 106, 106, 130, 130, 165, 177, 218, 218, 223, 223, 264, 365, 368, 541, 542, 599, 599, 600, 600], "ζ = 1/6": [96, 105, 110, 130, 159, 172, 208, 210, 221, 230, 248, 263, 275, 279, 281, 303, 347, 352, 538, 540, 594, 594, 605, 605], "ζ = 1/4*": [106, 114, 129, 135, 187, 190, 254, 256, 259, 263, 263, 284, 304, 308, 308, 323, 348, 348, 538, 542, 607, 608, 610, 611], "ζ = 1/3": [119, 119, 130, 135, 192, 192, 265, 265, 276, 276, 277, 281, 312, 312, 324, 324, 343, 348, 540, 548, 612, 612, 615, 615], "ζ = 1/2": [89, 94, 130, 131, 187, 198, 254, 255, 263, 269, 272, 281, 283, 295, 325, 326, 361, 372, 529, 529, 606, 607, 610, 611]}, "(0, 0, ζ)": {"ζ = 0": [0, 0, 0, 96, 96, 106, 106, 130, 130, 165, 177, 218, 218, 223, 223, 264, 365, 368, 541, 542, 599, 599, 600, 600], "ζ = 1/8*": [15, 15, 23, 91, 91, 110, 110, 130, 130, 151, 191, 218, 218, 222, 222, 262, 366, 369, 541, 542, 599, 599, 600, 600], "ζ = 1/4*": [30, 30, 46, 81, 81, 115, 115, 129, 129, 131, 208, 219, 219, 222, 222, 257, 368, 370, 541, 542, 599, 599, 600, 600], "ζ = 3/8*": [44, 44, 68, 70, 70, 110, 120, 120, 127, 127, 220, 220, 222, 222, 223, 248, 369, 371, 541, 541, 599, 599, 600, 600], "ζ = 1/2": [57, 57, 57, 57, 90, 90, 124, 124, 124, 124, 221, 221, 221, 221, 237, 237, 371, 371, 541, 541, 599, 599, 599, 599]}}, "density_of_states": {"bin_width_cm-1": 40, "percent_of_modes": [0, 1, 11, 8, 8, 7, 18, 10, 9, 2, 0, 0, 0, 8, 4, 13]}, "mean_frequency_cm-1": 316, "mean_frequency_by_element_cm-1": {"Ti": 283, "Ga": 146, "N": 553}, "debye_temperature_of_the_mean_frequency_K": 607, "widest_gap_cm-1": 157, "branch_groups": [{"branches": 16, "range_cm-1": [0, 326], "kinetic_energy_percent": {"Ti": 60, "Ga": 37}}, {"branches": 2, "range_cm-1": [343, 372], "kinetic_energy_percent": {"Ti": 97}}, {"branches": 2, "range_cm-1": [529, 548], "kinetic_energy_percent": {"N": 88, "Ti": 12}}, {"branches": 4, "range_cm-1": [591, 615], "kinetic_energy_percent": {"N": 93}}], "zero_point_energy_meV_per_atom": 58.8, "vibrational_free_energy_meV_per_atom": {"50 K": 59, "100 K": 57, "200 K": 47, "298 K": 30, "600 K": -63, "1000 K": -241}, "vibrational_entropy_J_per_K_mol_atoms": {"50 K": 1.1, "100 K": 4.9, "200 K": 13.7, "298 K": 21.1, "600 K": 36.5, "1000 K": 48.8}, "isochoric_heat_capacity_J_per_K_mol_atoms": {"50 K": 2.8, "100 K": 8.8, "200 K": 16.5, "298 K": 20.1, "600 K": 23.5, "1000 K": 24.4}, "isochoric_specific_heat_at_298_K_J_per_g_K": 0.449, "mean_on_site_force_constant_N_per_m": {"Ti": 246, "Ga": 101, "N": 261}, "rms_displacement_along_one_axis_at_298_K_Å": {"Ti": 0.056, "Ga": 0.083, "N": 0.06}, "rms_displacement_along_one_axis_at_0_K_Å": {"Ti": 0.037, "Ga": 0.043, "N": 0.049}, "rms_displacement_by_axis_at_298_K_Å": {"Ti": {"c": 0.056, "perpendicular to c": 0.055}, "Ga": {"c": 0.059, "perpendicular to c": 0.093}, "N": {"c": 0.066, "perpendicular to c": 0.057}}}, "structure": {"cell": {"a": 2.997, "c": 13.263}, "sites": [["Ti", "4f", "1/3", "2/3", 0.5869], ["Ga", "2c", "1/3", "2/3", 0.25], ["N", "2a", 0, 0, 0]], "relaxed_in": "r²SCAN", "starting_structure": "a calculated one from the Materials Project"}, "ground_state": {"method": "r²SCAN", "program": "dft", "energy_above_hull_meV_per_atom": 0, "magnetic_order": "none"}, "notes_on_the_results": {"notes": ["The zone's boundary is listed only where a wave doubles the cell. The softest mode there has 48% of its kinetic energy on Ti and 45% on Ga, and moves the atoms mostly perpendicular to c. Ga moves furthest."]}, "run_times": {"this_property": ["r²SCAN single point (8 atoms, 1,200 k-points): 11 s on 4 vCPUs (AMD EPYC).", "r²SCAN single point, 30 runs: from 21 s (8 atoms, 1,200 k-points) to 14 min (48 atoms, 200 k-points) on 16 vCPUs, summing to 81 min.", "phonopy, phonon spectrum and thermal properties from given force constants (8 atoms): 1 s on 4 vCPUs (Intel Xeon).", "phonopy, phonon density of states from given force constants (8 atoms): 1 s on 4 vCPUs (Intel Xeon).", "phonopy, phonon dispersion from given force constants (8 atoms): 1 s on 4 vCPUs (Intel Xeon).", "Together these used 22 vCPU-hours."]}}